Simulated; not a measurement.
{"formula": "C15H9BrCrO3", "space_group": "P-1", "property": "refractive index and optical absorption", "method": {"name": "r²SCAN+rVV10 by independent particles, moved to HSE06's gap, without excitons, local fields, phonons or spin–orbit coupling", "program": "dft", "known_error": "In our tests on three crystals of molecules or rare-gas atoms the refractive index was 6 to 9% too high, partly because their relaxed cells are denser than the measured ones."}, "notes": ["The onsets rest on HSE06's gap, which is too narrow in such crystals, and leave out excitons, which lower a real edge and so take back much of that error, or reverse it. In our two tests, that gap lay 0.3 and 0.4 eV above the measured edge of absorption.", "The remaining notes are on the crystal's structure and ground state.", "In a crystal of molecules, the gap in r²SCAN+rVV10 was typically 35 to 45% narrower than by G₀W₀ in our tests."], "values": {"refractive_index_at_long_wavelengths": 1.91, "electronic_permittivity": 3.65, "refractive_index_at_589_nm": 1.98, "refractive_index_at_589_nm_by_polarisation": {"at 37° from a": 1.84, "at 42° from b": 2.01, "at 51° from b": 2.09}, "birefringence_at_long_wavelengths": 0.208, "birefringence_at_589_nm": 0.251, "abbe_number": 17, "onset_of_direct_absorption_at_1_per_μm_eV": 3.73, "onset_above_band_gap_eV": 0.04, "onset_of_direct_absorption_at_10_per_μm_eV": 3.81, "direct_absorption_at_589_nm_per_μm": 0, "efficiency_of_an_ideal_solar_cell_0.5_μm_thick_by_direct_absorption_percent": 0.4}, "structure": {"cell": {"a": 7.195, "b": 7.275, "c": 14.207, "alpha": 79.5, "beta": 79.34, "gamma": 63.23}, "sites": [["Cr", "2i", 0.1716, 0.2741, 0.3322], ["H", "2i", 0.0672, 0.6804, 0.2065], ["H", "2i", 0.1362, 0.1834, 0.0339], ["H", "2i", 0.1347, 0.5152, 0.9471], ["H", "2i", 0.1693, 0.6708, 0.3669], ["H", "2i", 0.2457, 0.3697, 0.1183], ["H", "2i", 0.3211, 0.5194, 0.7827], ["H", "2i", 0.3659, 0.9586, 0.6533], ["H", "2i", 0.4548, 0.3507, 0.4358], ["H", "2i", 0.4886, 0.8054, 0.2939], ["C", "2i", 0.0661, 0.1397, 0.2773], ["C", "2i", 0.0931, 0.5719, 0.6145], ["C", "2i", 0.1941, 0.5433, 0.2359], ["C", "2i", 0.2028, 0.0862, 0.4389], ["C", "2i", 0.2171, 0.19, 0.962], ["C", "2i", 0.2153, 0.3738, 0.9129], ["C", "2i", 0.2521, 0.5377, 0.3267], ["C", "2i", 0.2954, 0.3677, 0.1861], ["C", "2i", 0.3246, 0.0091, 0.9179], ["C", "2i", 0.3206, 0.3762, 0.8206], ["C", "2i", 0.4123, 0.3578, 0.3658], ["C", "2i", 0.4277, 0.1942, 0.7778], ["C", "2i", 0.4327, 0.0058, 0.8254], ["C", "2i", 0.4587, 0.1834, 0.2247], ["C", "2i", 0.4865, 0.819, 0.6848], ["O", "2i", -0.0005, 0.9456, 0.7592], ["O", "2i", 0.2243, 0.9658, 0.5068], ["O", "2i", 0.2626, 0.475, 0.5808], ["Br", "2i", 0.3119, 0.7662, 0.9879]], "relaxed_in": "r²SCAN+rVV10", "starting_structure": "a measured one from the Crystallography Open Database"}, "ground_state": {"method": "r²SCAN+rVV10", "program": "dft", "energy_above_hull_meV_per_atom": 320, "magnetic_order": "none"}, "notes_on_the_results": {"notes": ["Every transition is moved up by 0.81 eV, which makes the least direct gap 3.73 eV, as in HSE06. The band gap in HSE06 is 3.69 eV, and without phonons nothing is absorbed between the two.", "The transition across r²SCAN+rVV10's least direct gap, at Γ, is weak: its Kane energy 2|p|²/m is 0.41 eV, as a mean over polarisations. That is summed over the 4 transitions within about 0.03 eV of the lowest. The first transition at that point whose mean Kane energy is 1 eV or more lies 0.61 eV higher. But absorption is strong just above that gap, so the transition across the least direct gap doesn't describe the edge.", "Some polarisation reaches 1 per μm at 3.73 eV, and at 4.21 eV all of them do, a spread of 0.47 eV. The first polarisation lies at 31° from a and the last at 41° from c, 64° apart. In between, the strongest absorption falls back to 0.75 per μm, at 4.16 eV.", "Up to 11 eV, the mean ε₂, smoothed by 0.1 eV, has 5 peaks, of which the lowest in energy and the most prominent are 1.6 at 3.9 eV, 2.8 at 4.4 eV, 5.3 at 5.6 eV and 7.3 at 6.0 eV."]}, "run_times": {"this_property": ["HSE06 single point with band energies (58 atoms, 18 k-points, bands at 6 k-points): 54 s on 32 vCPUs (Intel Xeon).", "r²SCAN+rVV10 single point with independent-particle optics (58 atoms, 32 k-points, 16-point k-mesh for the optics, 268 bands, k·p interpolation between the k-points): 69 s on 16 vCPUs (Intel Xeon).", "r²SCAN+rVV10 single point with independent-particle optics (58 atoms, 32 k-points, 1 k-point for the optics, 94 empty bands): 25 s on 16 vCPUs (AMD EPYC).", "Together these used 54 vCPU-minutes."]}}